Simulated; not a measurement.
{"formula": "LiCaAs", "space_group": "Pnma", "property": "lattice thermal conductivity", "of": {"temperature_K": 300}, "method": {"name": "the phonons' Boltzmann equation with three-phonon, four-phonon and isotope scattering, and wave-like tunnelling between branches, on forces from r²SCAN", "program": "The DFT code, phono3py 4.13 and FourPhonon 1.3, with our own scripts for the force constants", "known_error": "In our test of r²SCAN near 300 K on 44 crystals that are bonded in three dimensions, it lay typically 13% above single crystals' measured values and 50% above polycrystals', and one in ten was off by a factor of 2."}, "notes": ["The crystal is taken as perfectly ordered, and any mixing of its elements on one kind of site, as in a solid solution, would usually lower the conductivity, and greatly if their masses differ widely.", "The conductivity is a mean over directions, for the perfect lattice as it is at 0 K, whether or not that survives to this temperature.", "The force constants were fitted to the forces in 118 randomly displaced supercells, with Born charges found by perturbation theory with r²SCAN.", "The strongest bonds set the cubic forces' share, which says little of a loosely held atom.", "The carriers' medians are weighted by the heat that each mode carries, and that of the free path needn't be the product of the other two. These medians follow whichever modes still carry the heat, so more scattering can raise them.", "Branches are counted from the lowest at each wavevector.", "The phonons' mesh has 637 wavevectors, and a listed mode's share of the heat is that of all its equivalent wavevectors together. The modes nearest Γ also stand for the longer waves that the mesh misses, so their shares, and those of the lowest frequencies, depend on the mesh.", "Tunnelling between branches is in the conductivity, and is left out of the shares of the heat and of the medians.", "Wavevectors q are in the reciprocal axes of the conventional cell.", "The remaining notes are on the crystal's structure and ground state.", "The gap in r²SCAN is typically 20 to 30% too narrow, by our tests."], "values": {"conductivity_W_per_m_K": 5.4, "conductivity_by_axis_W_per_m_K": {"a": 5.7, "b": 6.3, "c": 4.1}, "isotopically_pure_conductivity_W_per_m_K": 5.4, "conductivity_in_100_nm_grains_W_per_m_K": 4.0, "conductivity_by_axis_within_one_100_nm_grain_W_per_m_K": {"a": 4.2, "b": 4.7, "c": 3.1}, "frequency_below_which_heat_is_carried_in_100_nm_grains_cm-1": {"50%": 90, "90%": 144}, "percent_of_heat_by_the_lowest_three_branches_in_100_nm_grains": 54, "lattice_thermal_diffusivity_mm2_per_s": 2.9, "isochoric_heat_capacity_MJ_per_m3_K": 1.83, "heat_carriers": {"median_free_path_nm": 24, "median_speed_km_per_s": 2.8, "median_lifetime_ps": 9.0, "percent_of_heat_capacity_that_carries_half_the_heat": 2.2}, "frequency_below_which_heat_is_carried_cm-1": {"50%": 78, "90%": 133}, "percent_of_heat_by_frequency_cm-1": {"0 to 40": 18, "40 to 60": 19, "60 to 80": 14, "80 to 100": 14, "100 to 120": 16, "120 to 140": 11, "140 to 160": 4, "over 160": 5}, "percent_of_heat_by_branch": {"1": 20, "2": 18, "3": 24, "4": 5, "5": 5, "6": 5, "7 to 36": 23}, "modes_that_carry_the_most_heat": [{"branch": 3, "at": "q = (1/7, 0, 0)", "equivalent_wavevectors": 2, "frequency_cm-1": 37, "speed_km_per_s": 5.5, "lifetime_ps": 43, "percent_of_heat": 2.7}, {"branch": 3, "at": "q = (0, 1/13, 0)", "equivalent_wavevectors": 2, "frequency_cm-1": 34, "speed_km_per_s": 5.6, "lifetime_ps": 34, "percent_of_heat": 1.9}, {"branch": 3, "at": "q = (1/7, 0, 1/7)", "equivalent_wavevectors": 4, "frequency_cm-1": 45, "speed_km_per_s": 4.9, "lifetime_ps": 23, "percent_of_heat": 1.8}, {"branch": 3, "at": "q = (0, 1/13, 1/7)", "equivalent_wavevectors": 4, "frequency_cm-1": 49, "speed_km_per_s": 5.6, "lifetime_ps": 18, "percent_of_heat": 1.8}, {"branch": 3, "at": "q = (1/7, 1/13, 1/7)", "equivalent_wavevectors": 8, "frequency_cm-1": 58, "speed_km_per_s": 5.1, "lifetime_ps": 11, "percent_of_heat": 1.7}, {"branch": 2, "at": "q = (1/7, 1/13, 1/7)", "equivalent_wavevectors": 8, "frequency_cm-1": 39, "speed_km_per_s": 3.5, "lifetime_ps": 24, "percent_of_heat": 1.7}, {"branch": 2, "at": "q = (1/7, 1/13, 0)", "equivalent_wavevectors": 4, "frequency_cm-1": 32, "speed_km_per_s": 3.4, "lifetime_ps": 41, "percent_of_heat": 1.6}, {"branch": 3, "at": "q = (0, 0, 1/7)", "equivalent_wavevectors": 2, "frequency_cm-1": 25, "speed_km_per_s": 4.0, "lifetime_ps": 48, "percent_of_heat": 1.4}], "heat_capacity_weighted_anharmonic_linewidth_percent_of_frequency": 1.4, "cubic_forces_at_classical_thermal_displacements_percent_of_harmonic": 17, "four_phonon_percent_of_heat_carrying_phonons_scattering": 10, "tunnelling_percent_of_conductivity": 3}, "structure": {"cell": {"a": 7.225, "b": 4.301, "c": 7.905}, "sites": [["Li", "4c", 0.1468, 0.25, 0.0679], ["Ca", "4c", 0.0153, 0.25, 0.6968], ["As", "4c", 0.268, 0.25, 0.3966]], "relaxed_in": "r²SCAN", "starting_structure": "a calculated one from the Materials Project"}, "ground_state": {"method": "r²SCAN", "program": "dft", "energy_above_hull_meV_per_atom": 0, "magnetic_order": "none"}, "notes_on_the_results": {"notes": ["The conductivity would be 13% higher without four-phonon scattering, and unchanged in the relaxation-time approximation.", "Our own correction for the longest sound waves, which phono3py's mesh samples poorly, gives 9% of the conductivity.", "The grains' walls are taken to scatter every phonon. The conductivity in grains includes 0.19 W/(m K) of tunnelling, which was calculated again with the walls' scattering added to the modes' widths. The values by axis within one grain include tunnelling.", "Tunnelling isn't calculated again for the mean values without four-phonon scattering and with one isotope of each element, but is held at 0.18 W/(m K).", "By the fitted force constants, the lowest optical mode at Γ is 89 cm⁻¹, moving the atoms mostly along c, with 73% of its kinetic energy on As and 25% on Ca; and the lowest mode of the waves that double the cell, at q = (0, 0, 1/2), is 61 cm⁻¹, with 59% of its kinetic energy on As and 37% on Ca. A mode can be low because its atoms are heavy, so these shares needn't show which atom is held most loosely.", "A separate calculation of its harmonic spectrum, by frozen waves, found no imaginary mode at its own wavevectors."]}, "run_times": {"this_property": ["Drawing of randomly displaced supercells: 2 s on 4 vCPUs (AMD EPYC).", "r²SCAN single point, 98 runs: from 6 s (60 atoms, 4 k-points) to 26 s (60 atoms, 12 k-points) on 16 vCPUs (AMD EPYC), summing to 19 min.", "r²SCAN single point, 24 runs (36 atoms): from 16 s (2×2×2 k-mesh) to 24 s (8 k-points) on 4 vCPUs (AMD EPYC), summing to 8.0 min.", "r²SCAN DFPT permittivity and Born charges with their ground state (12 atoms, 60 k-points, further k-points of its own for the field's response): 2.1 min on 4 vCPUs (Intel Xeon 6975P-C).", "phono3py and FourPhonon, phonon Boltzmann transport with three-phonon scattering and randomly sampled four-phonon processes, after a fit of force constants to given forces (12 atoms, 637 three-phonon q-points): 2.4 min on 16 vCPUs (Intel Xeon).", "Together these used 6.4 vCPU-hours."]}}